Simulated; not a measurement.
{"formula": "Zr3Pd4Bi2Sb2", "space_group": "I-42m", "property": "Seebeck coefficient against doping and temperature", "of": {"carriers": "holes"}, "method": {"name": "Boltzmann equation at a constant relaxation time, on r²SCAN's bands with spin–orbit coupling", "program": "The DFT code and BoltzTraP2 26.3.1", "known_error": "In our tests on 18 doped crystals with gaps under 1 eV in r²SCAN, it missed 76 measured coefficients by 24 μV/K in the median, and nine in ten by under 100."}, "notes": ["BoltzTraP2 interpolated the bands from 191 k-points that symmetry leaves distinct, and misses further points near the edges by about 2 meV.", "In an intermetallic compound of a transition metal, HSE06 can make the gap far too wide.", "The undoped values hang on the gap, and the coefficient above all on the assumption that electrons and holes have the same relaxation time. At 300 K they hold only for a perfect crystal, since a real one's defects can outnumber so few carriers.", "Each mass is that of one parabolic band with as many holes and the same conductivity or Seebeck coefficient. Those are of the holes alone, and count the undoped crystal's own among them.", "While one sign of carrier conducts, the coefficient depends on how the relaxation time changes with energy, and not on its length. The second set of values has scattering in proportion to the density of states, which in doped crystals missed measurements by more, nearly always falling short, and sometimes had the wrong sign.", "The highest power factor is sought among the dopings of 10¹⁷ to 10²¹ per cm³ that give the coefficient the carriers' own sign, and leave the Fermi level within 0.5 eV of the gap.", "Doping only moves the Fermi level in the static crystal's bands, which is crude at 10²¹ per cm³. Phonon drag and polarons are left out, and whether the crystal can be so doped or so heated isn't calculated.", "The remaining notes are on the crystal's structure and ground state.", "Without spin–orbit coupling, the gap in r²SCAN of a compound of Pb, Bi or Po can be far wider than the real one, as it is in PbTe and Bi₂Te₃."], "caution": "Some of these results are doubtful; see the notes after them.", "values": {"net_doping_per_cm3": [1e+18, 1e+19, 1e+20, 1e+21], "seebeck_coefficient_microvolt_per_K": {"300 K": [534, 336, 142, 48], "600 K": [325, 410, 223, 84], "900 K": [-21, 215, 274, 115]}, "seebeck_coefficient_with_scattering_by_density_of_states_microvolt_per_K": {"300 K": [511, 314, 120, -11], "600 K": [-61, 346, 169, 3], "900 K": [-165, -2, 198, 34]}, "seebeck_coefficient_by_axis_microvolt_per_K": {"a": {"300 K": [534, 336, 141, 38], "600 K": [366, 404, 215, 68], "900 K": [54, 256, 262, 97]}, "c": {"300 K": [520, 328, 208, 118], "600 K": [-175, 550, 398, 174], "900 K": [-319, -54, 399, 201]}}, "conductivity_over_relaxation_time_1e18_per_ohm_m_s": {"300 K": [0.044, 0.44, 4.3, 29], "600 K": [0.062, 0.39, 3.7, 26], "900 K": [0.45, 0.53, 3.0, 22]}, "conductivity_over_relaxation_time_by_axis_1e18_per_ohm_m_s": {"a": {"300 K": [0.064, 0.64, 6.3, 38], "600 K": [0.085, 0.56, 5.3, 33], "900 K": [0.54, 0.69, 4.1, 28]}, "c": {"300 K": [0.0022, 0.022, 0.18, 11], "600 K": [0.014, 0.043, 0.48, 11], "900 K": [0.27, 0.21, 0.81, 11]}}, "undoped_seebeck_coefficient_microvolt_per_K": {"300 K": -178, "600 K": -54, "900 K": -53}, "undoped_seebeck_coefficient_with_scattering_by_density_of_states_microvolt_per_K": {"300 K": -708, "600 K": -314, "900 K": -178}, "undoped_seebeck_coefficient_by_axis_microvolt_per_K": {"a": {"300 K": -117, "600 K": 21, "900 K": 23}, "c": {"300 K": -812, "600 K": -499, "900 K": -340}}, "undoped_conductivity_over_relaxation_time_1e18_per_ohm_m_s": {"300 K": 0.00019, "600 K": 0.052, "900 K": 0.46}, "undoped_conductivity_over_relaxation_time_by_axis_1e18_per_ohm_m_s": {"a": {"300 K": 0.00026, "600 K": 0.066, "900 K": 0.54}, "c": {"300 K": 5.1e-05, "600 K": 0.022, "900 K": 0.29}}, "undoped_carriers_of_each_sign_per_cm3": {"300 K": 1600000000000000.0, "600 K": 5.6e+17, "900 K": 6.3e+18}, "fermi_level_below_the_valence_band_top_eV": {"300 K": [-0.1, -0.04, 0.04, 0.23], "600 K": [-0.24, -0.13, 0.0, 0.2], "900 K": [-0.28, -0.23, -0.07, 0.17]}, "conductivity_mass_in_electron_masses": {"300 K": [0.65, 0.65, 0.66, 0.97], "600 K": [0.73, 0.73, 0.76, 1.1], "900 K": [0.9, 0.91, 0.94, 1.3]}, "seebeck_mass_in_electron_masses": {"300 K": [1.4, 1.4, 1.2, 1.6], "600 K": [1.3, 1.3, 1.3, 1.5], "900 K": [1.3, 1.3, 1.3, 1.4]}, "highest_power_factor_over_relaxation_time_1e10_W_per_m_K2_s": {"300 K": 8.8, "600 K": 21, "900 K": 32}, "doping_at_that_power_factor_per_cm3": {"300 K": 7e+19, "600 K": 3e+20, "900 K": 5e+20}, "seebeck_coefficient_at_that_power_factor_microvolt_per_K": {"300 K": 166, "600 K": 141, "900 K": 161}, "gap_of_these_bands_eV": 0.48}, "structure": {"cell": {"a": 6.389, "c": 12.739}, "sites": [["Zr", "2a", 0, 0, 0], ["Zr", "4d", 0, 0.5, 0.25], ["Pd", "8i", 0.2383, 0.2383, 0.1331], ["Bi", "4c", 0, 0.5, 0], ["Sb", "4e", 0, 0, 0.2604]], "relaxed_in": "r²SCAN", "starting_structure": "a calculated one from the Open Quantum Materials Database"}, "ground_state": {"method": "r²SCAN", "program": "dft", "energy_above_hull_meV_per_atom": 0, "magnetic_order": "none"}, "notes_on_the_results": {"notes": ["The undoped crystal's own electrons and holes change the coefficient by 10 μV/K or more up to 10¹⁸ per cm³ at 600 K and up to 10¹⁹ at 900 K, and the second set's often at heavier doping and lower temperature too. Those values, of which some even have their sign reversed, hang on the gap, and on giving electrons and holes the same relaxation time. HSE06 gives these bands a gap of 0.58 eV.", "The bands have a gap of 0.48 eV, against a gap of 0.50 eV without spin–orbit coupling.", "Within 0.3 eV of their top, the valence bands have maxima at the zone-boundary point k = (0.5, 0.5, 0) (2 valleys), at Γ (one valley, 0.12 eV lower) and at Γ (one valley, 0.17 eV lower). Here k is in the reciprocal axes of the conventional cell. Valleys with a barrier of under 15 meV between them count as one.", "The values without an axis are for grains of all orientations side by side. It can conduct under 5% as well along c as it does at best, so the coefficient there is of little use, and a few carriers of the other sign can set it."]}, "run_times": {"this_property": ["r²SCAN+SOC single point with band energies, 3 runs (11 atoms, 75 k-points): from 24 s (bands at 20 k-points) to 61 s (bands at 108 k-points) on 16 vCPUs (AMD EPYC), summing to 2.4 min.", "BoltzTraP2, band interpolation and Boltzmann transport (11 atoms, 24 bands, 191 irreducible k-points): 7 s on 4 vCPUs (AMD EPYC).", "BoltzTraP2, band interpolation and search for valleys (11 atoms, 24 bands, 191 irreducible k-points): 3 s on 4 vCPUs (AMD EPYC).", "Together these used 39 vCPU-minutes."]}}